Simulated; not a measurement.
{"formula": "Cu3Zn4Al", "space_group": "C2/m", "property": "electric field gradients and quadrupole couplings", "method": {"name": "r²SCAN", "program": "dft", "known_error": "In our tests on 74 crystals, 83 quadrupole couplings of various elements lay typically 10% from the measured ones, and within 25% four times in five, though small ones can be far off."}, "notes": ["The gradients are for atoms at rest. Vzz is the tensor's principal value of largest size. A coupling is the size of eQVzz/h, for the isotope's tabulated quadrupole moment Q (Stone, IAEA, INDC(NDS)-0833, 2021). A site's number counts its element's sites in the structure's order."], "caution": "Some of these results are doubtful; see the notes after them.", "values": {"sites": {"Cu1": {"Vzz_1e21_V_per_m2": 2.19, "asymmetry": 0.43, "Vzz_axis": "at 64° to its shortest bond (to Zn)", "isotope": "63Cu", "quadrupole_coupling_size_MHz": 11.7, "highest_NQR_line_MHz": 6.01}, "Cu2": {"Vzz_1e21_V_per_m2": -0.96, "asymmetry": 0.99, "isotope": "63Cu", "quadrupole_coupling_size_MHz": 5.11, "highest_NQR_line_MHz": 2.94}, "Zn1": {"Vzz_1e21_V_per_m2": -1.33, "asymmetry": 0.33, "isotope": "67Zn", "quadrupole_coupling_size_MHz": 3.91, "highest_NQR_line_MHz": 1.15}, "Zn2": {"Vzz_1e21_V_per_m2": -0.67, "asymmetry": 0.97, "isotope": "67Zn", "quadrupole_coupling_size_MHz": 1.96, "highest_NQR_line_MHz": 0.521}, "Al": {"Vzz_1e21_V_per_m2": 0.32, "asymmetry": 0.21, "isotope": "27Al", "quadrupole_coupling_size_MHz": 1.15, "highest_NQR_line_MHz": 0.341}}}, "structure": {"cell": {"a": 17.383, "b": 2.811, "c": 4.337, "beta": 102.87}, "sites": [["Cu", "2a", 0, 0, 0], ["Cu", "4i", 0.1235, 0, 0.5216], ["Zn", "4i", 0.2529, 0, 0.2553], ["Zn", "4i", 0.3768, 0, -0.0279], ["Al", "2d", 0, 0.5, 0.5]], "relaxed_in": "r²SCAN", "starting_structure": "a calculated one from the Alexandria database"}, "ground_state": {"method": "r²SCAN", "program": "dft", "energy_above_hull_meV_per_atom": 37, "magnetic_order": "none"}, "notes_on_the_results": {"notes": ["At Cu2, a coarser mesh of k-points changes the gradient by 5%.", "By Löwdin's projections, Cu1's d orbitals hold 9.77 electrons, and dxy + dx²−y² − (dxz + dyz)/2 − dz² is +0.02, with z along the axis of Vzz; Cu2's d orbitals hold 9.79 electrons, and dxy + dx²−y² − (dxz + dyz)/2 − dz² is −0.01, with z along the axis of Vzz. These counts move charge from anions to cations, so they compare only between sites with like neighbours, and to about 0.03 electron. A positive imbalance makes Vzz more positive, but uneven p orbitals, which aren't counted, often outweigh it.", "At Zn1, Zn2 and Al, a coarser mesh of k-points may change the gradient by up to a quarter, or by 0.04 × 10²¹ V/m² where it is small.", "Where the asymmetry is near 1, Vzz's sign and axis say little."]}, "run_times": {"this_property": ["r²SCAN single point with electric field gradients, 2 runs (8 atoms): 27 s (1,875 k-points) and 43 s (4,096 k-points) on 16 vCPUs (AMD EPYC).", "r²SCAN single point (8 atoms, 960 k-points): 15 s on 16 vCPUs (AMD EPYC).", "Together these used 23 vCPU-minutes."]}}